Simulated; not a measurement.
{"formula": "Fe5Ir", "space_group": "Cmmm", "property": "surface energy and work function", "of": {"face": "(1 1 0)", "termination": "half a plane of Fe, with Fe at 0.63 Å, Fe at 1.23 Å and Ir at 1.86 Å beneath it as cut"}, "method": {"name": "r²SCAN on a slab", "program": "dft", "known_error": "In our r²SCAN tests on four faces of Fe and Ni, work functions were 0.25 to 1.0 eV too low, and Fe's mean surface energy matched measurement; other magnets' are untested."}, "notes": ["The slab was started in the crystal's magnetic order, and no other was tried at the face.", "The surface stress is rough: in our test on one face of a metal, it went from 0.8 to 1.9 N/m with the mesh and the thickness.", "The moments are sizes, for each element's outermost atoms, however deep those lie. Each is within a sphere whose radius is about 0.4 of its atom's shortest bond, so a change in that bond at the face changes the value by that alone.", "The cut leaves half of one plane on each side, and a face that ends in a whole plane can have very different values.", "The cut breaks 60.3 Fe–Fe (2.49 to 2.94 Å) and 20.1 Fe–Ir (2.53 to 2.91 Å) bonds per nm², for the two new faces together.", "The slab is bare and stoichiometric. A learned potential (PET-OMat) chose its cut and starting positions, from which r²SCAN relaxed it. A reconstruction may have been missed, and no other thickness was tried.", "The values leave out spin–orbit coupling.", "The remaining notes are on the crystal's structure and ground state.", "r²SCAN puts the magnetic metals Cr, Fe and Co too low in energy beside many of their compounds, so one that has been made can seem unstable, most of all where that element is among its competing phases.", "The magnetic orders were compared without spin–orbit coupling, which is strong on Ir, and can change which is lowest.", "r²SCAN can give a metal moments that are too large, or that the real one lacks, and can choose the wrong order."], "values": {"surface_energy_J_per_m2": 2.61, "work_function_eV": 3.95, "tensile_surface_stress_averaged_over_directions_N_per_m": 0.6, "outer_atoms_move_out_from_slab_middle_A": {"Fe": -0.31}, "moment_within_spheres_of_topmost_atoms_μB": {"Fe": 3.07, "Ir": 0.75}, "their_moment_within_spheres_in_the_crystal_μB": {"Fe": 2.88, "Ir": 0.77}}, "structure": {"cell": {"a": 4.121, "b": 8.767, "c": 4.106}, "sites": [["Fe", "2a", 0, 0, 0], ["Fe", "4i", 0, 0.3301, 0], ["Fe", "4j", 0, 0.168, 0.5], ["Ir", "2c", 0.5, 0, 0.5]], "relaxed_in": "r²SCAN", "starting_structure": "a calculated one from the Alexandria database", "slab": {"atoms": 36, "thickness_A": 11.2, "surface_cell": {"a": 4.84, "b": 8.21, "gamma": 90.0}}}, "ground_state": {"method": "r²SCAN", "program": "dft", "energy_above_hull_meV_per_atom": 2, "magnetic_order": "ferromagnetic"}, "notes_on_the_results": {"notes": ["Another cut of this face gives 2.59 J/m², as the mean of its two sides."]}, "run_times": {"this_property": ["The learned potential PET-OMat, first guess at the structure, which DFT may not use (6 atoms): 9 s on 4 vCPUs (AMD EPYC).", "The learned potential PET-OMat, screening and relaxations of candidate slabs, 4 runs (at most 96 atoms): from 26 s (1 face) to 2.5 min (14 faces) on 16 vCPUs (AMD EPYC), summing to 4.2 min.", "r²SCAN relaxation in a fixed cell, 3 runs (18 atoms, spin-polarised, cell with vacuum, 5 steps): from 2.5 min to 5.3 min (both of those: 81 k-points) on 4 vCPUs (Intel Xeon), summing to 11 min.", "r²SCAN relaxation in a fixed cell (36 atoms, 40 k-points, spin-polarised, cell with vacuum, 5 steps): 3.4 min on 16 vCPUs (Intel Xeon).", "r²SCAN single point, 6 runs (spin-polarised): from 81 s (6 atoms, 3,136 k-points) to 6.8 min (6 atoms, 3,024 k-points) on 4 vCPUs, summing to 20 min.", "r²SCAN single point, 2 runs (spin-polarised): 64 s (12 atoms, 1,512 k-points) and 3.1 min (36 atoms, 84 k-points, cell with vacuum) on 16 vCPUs (Intel Xeon).", "Together these used 5.2 vCPU-hours.", "These runs were for 4 cuts of its faces together."]}}